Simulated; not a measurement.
{"formula": "Sr3GaN3", "space_group": "P6_3/m", "property": "point defect", "of": {"defect": "Ga on Sr's site"}, "method": {"name": "r²SCAN supercell at one k-point, searched from several starting structures in PBEsol, corrected for its size, and set against HSE06's band edges", "program": "VASP 6.6.1, with our DFT code for the band edges and the permittivity, and pydefect 0.10.1 for the correction"}, "notes": ["Charges from +1 to −1 were calculated, in a supercell of 84 atoms whose images lie 10.8 Å apart. There, at one mean-value k-point, away from Γ, VASP relaxed twelve defect structures with PBEsol, and then, with r²SCAN, the best at each charge that the defect held. A relaxation stops, often at its first step in the second functional, once it is predicted to gain under 4 meV more in the first or 8 meV in the second, and that gain is counted. One that runs out of steps may have up to 50 meV left. The size correction (after Kumagai and Oba) uses a static permittivity of 13.7 to 14.3 by axis.", "N₂ is taken as no richer than at 1000 K and 1 bar, and all else is at 0 K.", "Only the nearest neighbours are listed, so longer bonds may be left out."], "caution": "Some of these results are doubtful; see the notes after them.", "structure": {"cell": {"a": 7.57, "c": 5.408}, "sites": [["Sr", "6h", 0.358, 0.0719, 0.25], ["Ga", "2c", "1/3", "2/3", 0.25], ["N", "6h", 0.0956, 0.693, 0.25]], "relaxed_in": "r²SCAN", "starting_structure": "a measured one from the Crystallography Open Database"}, "values": {"host_band_gap_eV": 1.42, "stable_charges": [1, 0], "further_charges_may_be_stable": true, "transition_levels": [{"charges": "+1/0", "above_valence_band_eV": null, "below_conduction_band_eV": null}], "formation_energy_with_fermi_level_at_valence_band_top_eV": {"+1": 0.93, "0": null}, "formation_energy_with_fermi_level_in_mid_gap_eV": 1.64, "growth_for_these_energies": {"favours_the_defect": "most", "chemical_potentials_from_elements_at_0_K_eV": {"Ga": -0.57, "Sr": -0.66}, "in_equilibrium_with": ["N₂ gas at 1000 K and 1 bar", "solid SrGa₂ from the Materials Project"]}, "opposite_growth": {"chemical_potentials_from_elements_at_0_K_eV": {"Ga": -1.01, "Sr": -0.51}, "in_equilibrium_with": ["N₂ gas at 1000 K and 1 bar", "solid Sr₂N from the Materials Project"], "adds_to_formation_energy_eV": 0.59}, "unpaired_electrons": {"+1": 0, "0": 1}}, "ground_state": {"method": "r²SCAN", "program": "our DFT code", "energy_above_hull_meV_per_atom": 0, "magnetic_order": "none"}, "notes_on_the_results": {"notes": ["Aligned by the mean electrostatic potential, HSE06's valence-band top lies 0.47 eV below r²SCAN's, and its conduction-band bottom 0.06 eV above r²SCAN's, whose gap is 0.89 eV with the supercell's settings. Unless it is said below, a deep level stays put while those edges move, so its depth changes by that edge's shift.", "It isn't known whether the defect can turn negative.", "At a charge of +1, it has 3 N at 1.90 to 1.99 Å and 1 Ga at 2.49 Å, where Sr had 5 N at 2.55 to 2.72 Å and 1 Ga at 2.98 Å (of which 2 N are now 3.54 to 3.66 Å away), and lies 0.9 Å off the site. At a charge of 0 the defect has the localised electron. 28% of its orbital is on one Ga, with 30% in all on three N nearby. The Ga's 3 bonds to N, of 1.90 to 1.99 Å, lengthen by 0.11 Å. The Ga moves 0.25 Å relative to those neighbours.", "These further numbers aren't settled. The distortion that traps the electron costs 0.53 eV, so that its light would peak at 0.79 eV.", "At a charge of 0 the electron is loosely trapped. In our tests such ones came out up to 1.1 eV deeper than in HSE06, so that charge's energy and levels aren't settled.", "These numbers aren't settled, and are only for information. With the Fermi level at the valence-band top, the formation energy came out at 2.25 eV at a charge of 0. A localised carrier's energy is from an orbital of the distorted cell without it, and moves with its band edge from r²SCAN to HSE06. Counted from the valence-band top, the runs put the level (+1/0) at 1.32 eV.", "The remaining notes are on the crystal's structure and ground state.", "At its size, the gap in r²SCAN is typically 20 to 40% too narrow, by our tests, and can be under half the real one."], "on_the_method": {"known_error": "This sort of defect wasn't checked systematically, but donors' levels deeper than 0.1 eV were 0.4 eV from measured ones on average, and anion vacancies' 0.6 eV; formation energies were 0.5 eV off for Schottky and Frenkel pairs, nearly all in halides, and a like calculation of neutral oxygen vacancies was 0.8 eV off."}}, "run_times": {"this_property": ["Our DFT code, r²SCAN single point (14 atoms, 45 k-points): 5 s on 4 vCPUs (Intel Xeon 6975P-C).", "Our DFT code, HSE06 single point with band energies (14 atoms, 80 k-points, bands at 1 k-point): 49 s on 16 vCPUs (AMD EPYC).", "Our DFT code, r²SCAN single point with band energies (14 atoms, 96 k-points, bands at 4 k-points): 10 s on 4 vCPUs (AMD EPYC).", "Our DFT code, r²SCAN DFPT Γ-point phonons, permittivity and Born charges with their ground state (14 atoms, 96 k-points, further k-points of its own for the field's response): 2.0 min on 4 vCPUs (AMD EPYC 9R45).", "pydefect, finite-size charge corrections, 15 runs: 2 to 7 s each on 4 vCPUs (AMD EPYC), summing to 41 s.", "Its runs, timed or not, include those on the perfect crystal, and any on an element, but not those behind its hull of competing phases."]}}